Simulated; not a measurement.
{"formula": "Mn4AlGeC2", "space_group": "P-6m2", "property": "relaxed structure and formation energy", "method": {"name": "r²SCAN", "program": "dft", "known_error": "On magnetic metals in our tests, it missed measured formation enthalpies by 0.08 eV per atom and volumes by 2% on average. Its competing phases and elements may have used any of our builds. Put on one zero, their energies agreed within 0.13 meV per atom in nine of ten, but about one magnetic run in fifty ended in another state."}, "notes": ["A learned potential took the relaxation's first steps, and DFT finished it. No distortion of lower symmetry was looked for, except any that an order of spins or orbitals brings, so the crystal may be unstable against one.", "The hull is built from a list of measured and predicted phases of these elements, in the same method. Most of those were relaxed by a learned potential and then loosely by DFT, which in a few left the potential's cell as it was.", "In our tests the cohesive energies of 22 transition metals missed by 0.4 eV per atom on average, and a compound carries its elements' errors in proportion.", "The states at the Fermi level are averaged over about 0.1 eV.", "A label such as Mn1 counts that element's sites, in the structure's order.", "Our list of phases has no other structure of this formula, so none was compared.", "r²SCAN can give a metal moments that are too large, or that the real one lacks, and can choose the wrong order."], "values": {"formation_energy_eV_per_atom": -0.116, "energy_above_hull_meV_per_atom": 56, "cohesive_energy_eV_per_atom": 4.57, "band_gap_eV": 0.0, "states_at_fermi_level_per_eV_per_atom": 0.47, "unenhanced_sommerfeld_coefficient_mJ_per_K2_per_mol_of_atoms": 1.11, "density_g_per_cm3": 6.38, "volume_Å3_per_atom": 11.17, "magnetic_order": "antiferromagnetic", "kind_of_order_is_decided_in_this_method": true, "net_moment_μB_per_formula_unit": 0.0, "dimensions_of_bonding": 3, "is_polar": false, "nearest_neighbours_Å": {"Mn–C": 1.97, "Mn–Ge": 2.58, "Mn–Al": 2.68}, "neighbours": {"Mn1": "3 C at 2.00 Å, 3 Ge at 2.58 Å and 9 Mn (3 at 2.73 and 6 at 2.87 Å)", "Mn2": "3 C at 1.97 Å, 3 Al at 2.68 Å and 9 Mn (3 at 2.73 and 6 at 2.87 Å)", "Al": "6 Mn at 2.68 Å and 6 Al at 2.87 Å [anticuboctahedron]", "Ge": "6 Mn at 2.58 Å and 6 Ge at 2.87 Å [anticuboctahedron]", "C": "6 Mn (3 at 1.97 and 3 at 2.00 Å) [CMn₆ octahedron, angles 87 to 94°]"}, "lowest_mixture_of_other_formulas": [{"formula": "Mn2AlC", "space_group": "P6_3/mmc", "share_of_atoms": 0.5, "formation_energy_eV_per_atom": -0.203, "structure_is_by_analogy": true}, {"formula": "Mn5Ge3", "space_group": "P6_3/mcm", "share_of_atoms": 0.25, "formation_energy_eV_per_atom": -0.193, "structure_is_from": "the Materials Project"}, {"formula": "Mn3GeC", "space_group": "Cmcm", "share_of_atoms": 0.156, "formation_energy_eV_per_atom": -0.142, "structure_is_by_analogy": true}, {"formula": "C", "share_of_atoms": 0.094}], "energy_above_that_mixture_meV_per_atom": 56}, "structure": {"cell": {"a": 2.874, "c": 12.496}, "sites": [["Mn", "2g", 0, 0, 0.3416], ["Mn", "2h", "1/3", "2/3", 0.1681], ["Al", "1a", 0, 0, 0], ["Ge", "1d", "1/3", "2/3", 0.5], ["C", "2i", "2/3", "1/3", 0.2529]], "relaxed_in": "r²SCAN", "before_relaxation": {"source": "a calculated one, made by putting other elements into a structure from the Materials Project or the Crystallography Open Database and relaxing it with the learned potential PET-OMat", "space_group": "P-6m2", "cell": {"a": 2.909, "c": 12.194}, "sites": [["Mn", "2g", 0, 0, 0.3396], ["Mn", "2h", "1/3", "2/3", 0.1689], ["Al", "1a", 0, 0, 0], ["Ge", "1d", "1/3", "2/3", 0.5], ["C", "2i", "2/3", "1/3", 0.2528]]}}, "notes_on_the_results": {"notes": ["Through its 3 C, each Mn shares edges with 3 Mn, and corners with 9 Mn (Mn–C–Mn 92 to 179°). That count leaves out Al and Ge.", "The formation energy is relative to antiferromagnetic δ-Mn (lower in r²SCAN than its usual form), fcc Al, diamond Ge and graphite.", "The Mn₃GeC in the mixture lies 27 meV per atom below a measured form, which is in space group I4/mcm (COD 1534293)."]}, "run_times": {"relaxation_and_ground_state": ["The learned potential PET-OMat, first guess at the structure, which DFT may not use (8 atoms): 11 s on 4 vCPUs (Intel Xeon).", "r²SCAN single point, 14 runs (8 atoms): from 10 s (128 k-points, spin-polarised) to 26 s (1,156 k-points, spin-polarised) on 4 vCPUs (AMD EPYC), summing to 4.1 min.", "r²SCAN single point, 16 runs (spin-polarised): from 9 s to 21 s (both of those: 16 atoms, 392 k-points, light settings) on 16 vCPUs (AMD EPYC), summing to 3.6 min.", "r²SCAN relaxation, 8 runs (spin-polarised): from 12 s (8 atoms, 507 k-points, 6 steps) to 33 s (16 atoms, 338 k-points, 7 steps) on 16 vCPUs (AMD EPYC), summing to 2.4 min.", "r²SCAN single point with band energies (8 atoms, 1,156 k-points, bands at 338 k-points, spin-polarised): 17 s on 16 vCPUs (AMD EPYC).", "Together these used 2.0 vCPU-hours."]}}